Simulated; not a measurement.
{"formula": "Y2O2S", "space_group": "P-3m1", "property": "electric field gradients and quadrupole couplings", "method": {"name": "r²SCAN", "program": "dft", "known_error": "In our tests on 74 crystals, 83 quadrupole couplings of various elements lay typically 10% from the measured ones, and within 25% four times in five, though small ones can be far off."}, "notes": ["The gradients are for atoms at rest. Vzz is the tensor's principal value of largest size. A coupling is the size of eQVzz/h, for the isotope's tabulated quadrupole moment Q (Stone, IAEA, INDC(NDS)-0833, 2021).", "The remaining notes are on the crystal's structure and ground state.", "The gap in r²SCAN is typically 20 to 30% too narrow, by our tests."], "structure": {"cell": {"a": 3.792, "c": 6.6}, "sites": [["Y", "2d", "1/3", "2/3", 0.2831], ["O", "2d", "1/3", "2/3", 0.6292], ["S", "1a", 0, 0, 0]], "relaxed_in": "r²SCAN", "starting_structure": "a calculated one from the Materials Project"}, "values": {"sites": {"Y": {"Vzz_1e21_V_per_m2": 1.15, "asymmetry": 0.0}, "O": {"Vzz_1e21_V_per_m2": -1.59, "asymmetry": 0.0, "Vzz_axis": "along c (towards a neighbouring Y)", "isotope": "17O", "quadrupole_coupling_size_MHz": 0.986, "highest_NQR_line_MHz": 0.296}, "S": {"Vzz_1e21_V_per_m2": 1.71, "asymmetry": 0.0, "isotope": "33S", "quadrupole_coupling_size_MHz": 2.87, "highest_NQR_line_MHz": 1.44}}}, "ground_state": {"method": "r²SCAN", "program": "dft", "energy_above_hull_meV_per_atom": 0, "magnetic_order": "none"}, "notes_on_the_results": {"notes": ["By Löwdin's projections, O's p orbital along the axis of Vzz holds 1.69 electrons, and the two across it 1.66 each on average. These counts move charge from anions to cations, so they compare only between sites with like neighbours, and to about 0.03 electron. In our tests an imbalance of under 0.2 electron followed the gradient poorly."]}, "run_times": {"this_property": ["r²SCAN single point with electric field gradients (5 atoms, 576 k-points): 4 s on 4 vCPUs (AMD EPYC).", "r²SCAN single point (5 atoms, 576 k-points): 5 s on 4 vCPUs (AMD EPYC).", "Together these used 36 vCPU-seconds."]}}